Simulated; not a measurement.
{"fragment": "CH3COH", "formula": "C2H4O", "face": "Pt(111)", "about": "Part of a network of reactions for the thermal atomic layer deposition of Pt on itself. The slab was cut from the crystal at rev-vdW-DF2's lattice (a = 3.954 Å), and is 6.8 Å thick, with its lowest 50% of atoms held. In rev-vdW-DF2's tests of this slab with Cl, CO and an adatom, a finer k-mesh than the energies' moved an energy of adsorption by up to 0.02 eV (1.5%), a wider cell (where the site was the same) by 0.03 eV (1.7%), and more held layers by 0.04 eV (2.7%), where the percentages are of those energies' mean size.", "method": "Plane-wave PAW DFT. rev-vdW-DF2 made the structures and vibrations, from starts that learned potentials proposed, and r²SCAN+rVV10, optB88-vdW and RPBE are single points on those structures. optB88-vdW is close kin to rev-vdW-DF2, so their agreement shows little, and RPBE has no dispersion, so it binds large fragments too weakly. A star marks what is adsorbed. Each fragment is alone in its cell on a clean face, where a film that grows is crowded and rough. Energies are electronic, with no zero-point energy unless they say so. The slab is Pt76, with its lowest 38 atoms held, in a cell of 1.29 nm² by 25 Å, with a dipole correction. Its k-mesh is 2×2 shifted for structures and 3×3 shifted for energies, which are extrapolated from a Gaussian smearing of 0.2 eV. Each energy had a search for lower electronic states. rev-vdW-DF2's also tested for a magnet, and the other methods have spin only where it found one. Free molecules and solids were relaxed in rev-vdW-DF2 too, in cells and meshes of their own, and each method has one cutoff for them and the slab. Atoms count as bonded within 1.22 times the sum of their covalent radii plus 0.1 Å, and hollows of different stacking aren't told apart. Wavenumbers are with the slab held still, so by the reduced mass the stretch of a bond to one of its atoms is too low, by up to about half where that atom is much the lighter.", "search": "The learned potential PET-MAD relaxed 112 starts, which were made by docking it at random sites. It then tried 64 changes to the lowest. Another learned potential relaxed 144 more starts. DFT relaxed 4 of the proposed structures.", "known_errors": ["Against 9 binding energies of H, O and small molecules on Ru, Rh and Ir, derived from measurements, the mean absolute error was 0.33 eV (29% of the mean size) in rev-vdW-DF2, 0.49 (43%) in r²SCAN+rVV10, 0.33 (29%) in optB88-vdW and 0.29 (25%) in RPBE. In rev-vdW-DF2, all of them were too strong. RPBE's error is mostly that of NH₃ and two alkanes, which it binds too weakly or not at all. In rev-vdW-DF2, 7 differences between them of over 0.2 eV (0.61 on average) were 25% off, and 100% had the right sign. So rev-vdW-DF2 missed our pass mark (0.2 eV and 25%, with differences under 50% off and 85% right in sign). Trends between faces are barely tested. No measured case had a halogen, a precursor or a large ligand, or was on Mo or a compound.", "A random 75 early fragments were searched again, about three times as hard and from another seed. In rev-vdW-DF2 that found a state over 0.1 eV lower (3% of a mean formation energy) in 6 of them, by at most 0.8 eV. The larger ones among them had had about 50 to 65 starts on PET-MAD, where later ones have 112."], "first_starts_that_became_something_else_on_PET-MAD": {"CH2CO* + 2 H*": 2}, "formation_energy_eV": {"reaction": "2 CH4(g) + H2O(g) → CH3COH* + 3 H2(g)", "rev-vdW-DF2": 1.2, "r²SCAN+rVV10": 1.24, "optB88-vdW": 1.19, "RPBE": 2.21, "range": "1.02 eV, 70% of their mean size (0.05 eV without RPBE)", "signs": "agree"}, "in_rev-vdW-DF2": {"bonded": "C to 1 Pt", "bonds_to_the_slab_Å": {"C5–Pt(s)": [1.92]}, "own_bonds_Å": {"C1–H2": 1.1, "C1–H3": 1.1, "C1–H4": 1.1, "C1–C5": 1.49, "C5–O6": 1.3, "O6–H7": 1.02}, "bader_charge_e": 0.34, "bader_charges_e": {"C1": 0.01, "H2": 0.07, "H3": 0.07, "H4": 0.05, "C5": 0.66, "O6": -1.07, "H7": 0.55}, "work_function_eV": {"clean": 5.95, "with_it": 5.31}, "d_band_centre_of_the_bonded_atoms_when_clean_eV": -2.18, "largest_move_of_a_slab_atom_Å": 0.23, "wavenumbers_cm-1": "7 61 81 95 281 340 445 588 763 928 976 1064 1298 1327 1342 1387 1415 2804 2933 2990 3034", "poses_and_their_eV_above_it_on_the_structures_mesh": [["C to 1 Pt", 0.0], ["C to 2 Pt", 0.17], ["C to 2 Pt; O to 1 Pt", 0.4]], "structure_Å": "C1 0.00 0.00 3.05; H2 -0.89 0.58 2.78; H3 0.86 0.67 2.88; H4 -0.04 -0.31 4.10; C5 0.12 -1.17 2.15; O6 0.23 -2.31 2.78; H7 0.32 -3.06 2.10; Pt(s) 0.14 -1.06 0.23"}, "run_times": ["a search for a fragment's poses with the learned potential PET-MAD (83 atoms): 590 s on 16 vCPUs (Intel Xeon).", "relaxations with a learned potential, and not DFT (83 atoms): 19 s on one shared H100.", "rev-vdW-DF2 relaxation of a slab, 5 runs (76 to 83 atoms): 85 to 289 s each on 16 vCPUs (AMD EPYC, Intel Xeon).", "rev-vdW-DF2 single point on a slab, with a search for lower electronic states, 3 runs (76 to 83 atoms): 26 to 665 s each on 16 vCPUs (AMD EPYC).", "r²SCAN+rVV10 single point on a slab, with a search for lower electronic states, 2 runs (76 to 83 atoms): 201 to 283 s each on 16 vCPUs (AMD EPYC).", "optB88-vdW single point on a slab, with a search for lower electronic states, 2 runs (76 to 83 atoms): 106 to 153 s each on 16 vCPUs (AMD EPYC, Intel Xeon).", "RPBE single point on a slab, with a search for lower electronic states, 2 runs (76 to 83 atoms): 88 to 89 s each on 16 vCPUs (AMD EPYC, Intel Xeon).", "rev-vdW-DF2 force constants of an adsorbate by finite differences in the DFT code, 2 runs (83 atoms): 1,405 to 1,437 s each on 16 vCPUs (Intel Xeon)."]}